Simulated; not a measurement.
{"formula": "CePd2Ga3", "space_group": "P6/mmm", "property": "orbital make-up of the electronic states", "method": {"name": "r²SCAN, with Löwdin's projections of the states", "program": "our DFT code", "known_error": "In our tests on 61 crystals, our DFT code and VASP agreed within 0.05 eV on a centre and 1 point on a share nine times in ten, but another choice of orbitals often changes a share by 10 to 60% of itself, and typically moves a centre by 0.1 eV, or by 0.3 for an early metal's d and 0.7 for a metal's p."}, "notes": ["Our DFT code projects the states on free atoms' orbitals, made orthogonal by Löwdin's method, and our own script averages over energy, so counts and shares are approximate.", "A shell's centre is the mean energy of the middle 80% of its filled states, over all its element's atoms, and its marks are the means around their 10% and 90% points. Its count includes its share of the bonds, so a formally empty shell has one too.", "Energies are from the Fermi level, and states are counted down to −12 eV, or −17 for Ce 5d, Ga 4s and Ga 4p. A shell may have gaps between its marks, so its centre is a mean and needn't be a level. Weight in a distant band can pull a mark far out, and the centre too.", "Densities of states are of both spins, and are converged to about 5%, except beside narrow peaks and in dips. Those at the Fermi level are averaged over about 0.1 eV, so beside a steep edge they take in its tail.", "The rest of the states lies in shells that aren't named, such as most elements' outer s, or in no orbital, as between the atoms. Most metals' empty p shells aren't projected on, so their neighbours' counts and shares take in part of that weight.", "The d shell of Ce is wide enough to take in part of the neighbours' states, so its weight in the filled states and at the Fermi level can be too high.", "These states are calculated without spin–orbit coupling, which would split Ce 4f.", "The remaining notes are on the crystal's structure and ground state.", "r²SCAN leaves the 4f electron of trivalent Ce at the Fermi level, which can make an insulator a metal. A partly filled 4f shell has several states in r²SCAN, and a calculation can end in one that is up to 0.1 eV per atom above the lowest.", "r²SCAN can give a metal moments that are too large, or that the real one lacks, and can choose the wrong order."], "caution": "The crystal's structure or ground state is in some doubt; see the notes after the results.", "values": {"filled_shells": {"Ce 5d": {"electrons_per_atom": 2.1, "centre_eV": -2.41, "lower_mark_eV": -6.5, "upper_mark_eV": -0.3}, "Ce 4f": {"electrons_per_atom": 1.1, "centre_eV": -0.39, "lower_mark_eV": -2.0, "upper_mark_eV": -0.1}, "Pd 4d": {"electrons_per_atom": 9.2, "centre_eV": -3.5, "lower_mark_eV": -4.9, "upper_mark_eV": -1.9}, "Ga 4s": {"electrons_per_atom": 1.0, "centre_eV": -6.92, "lower_mark_eV": -9.7, "upper_mark_eV": -2.2}, "Ga 4p": {"electrons_per_atom": 2.2, "centre_eV": -3.37, "lower_mark_eV": -8.0, "upper_mark_eV": -0.5}}, "states_at_the_fermi_level_per_eV_per_atom": 0.53, "mean_states_per_eV_per_atom_in_ranges_from_the_fermi_level": {"−1.5 to 0 eV": 0.63, "−0.3 to 0 eV": 0.69, "0 to 0.3 eV": 0.46, "0 to 1.5 eV": 1.16}, "shares_at_the_fermi_level_percent": {"Ce 4f": 36, "Ga 4p": 28, "Ce 5d": 17, "Pd 4d": 12, "Ga 4s": 2, "the rest": 4}, "states_at_the_fermi_level_per_eV_per_atom_of_its_element": {"Ce 5d": 0.55, "Ce 4f": 1.15, "Pd 4d": 0.19, "Ga 4s": 0.023, "Ga 4p": 0.3}}, "structure": {"cell": {"a": 5.382, "c": 4.29}, "sites": [["Ce", "1a", 0, 0, 0], ["Pd", "2c", "1/3", "2/3", 0], ["Ga", "3g", 0.5, 0, 0.5]], "relaxed_in": "r²SCAN", "starting_structure": "a measured one from the Crystallography Open Database"}, "ground_state": {"method": "r²SCAN", "program": "our DFT code", "energy_above_hull_meV_per_atom": 13, "magnetic_order": "antiferromagnetic", "kind_of_order_is_decided_in_this_method": false}, "notes_on_the_results": {"notes": ["Within 1.5 eV of the Fermi level the density of states, per eV and atom and averaged over about 0.1 eV, is highest (3.73) at the upper end of that range. Within 1.5 eV of the Fermi level it is lowest (0.45) at the lower end of that range.", "The remaining notes are on the crystal's structure and ground state.", "The magnetic order is undecided, since the lowest states are too close to rank with confidence."]}, "run_times": {"this_property": ["Our DFT code, r²SCAN single point with density of states (12 atoms, 8×8×8 k-mesh, 15×15×15 k-mesh for the density of states, spin-polarised): 1.8 min on 16 vCPUs (AMD EPYC)."]}}